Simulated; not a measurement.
{"formula": "RbMo(SO4)2", "space_group": "P-3", "property": "lattice thermal conductivity", "of": {"temperature_K": 600}, "method": {"name": "the phonons' Boltzmann equation with three-phonon, four-phonon and isotope scattering but none by spins, and wave-like tunnelling between branches, on forces from r²SCAN+U", "program": "The DFT code, phono3py 4.13 and FourPhonon 1.3, with our own scripts for the force constants", "known_error": "In our tests near 300 K, some in PBEsol, crystals that were too anharmonic for this method or had imaginary modes came out at 0.3 to 4 times the measured value."}, "notes": ["The crystal is taken as perfectly ordered, and any mixing of its elements on one kind of site, as in a solid solution, would usually lower the conductivity, and greatly if their masses differ widely.", "The forces are those of the ferromagnetic state that was calculated, at 0 K. Heat that the spins carry is left out, and so is their scattering of phonons. That scattering would lower the lattice's part, above all where the spins are disordered. In our test at 300 K, MnF₂, MnO and MnTe, and NiO and Fe₂O₃ with a U, came out at 0.7 to 1.4 times their measured conductivities, but Cr₂O₃ at 3.4 times.", "An element's sites are numbered in the order in which the structure lists them.", "Wavevectors q are in the reciprocal axes of the conventional cell.", "The remaining notes are on the crystal's structure and ground state.", "The gap in r²SCAN+U may be too narrow, but a U on Mo or W can also open a gap in a crystal that is really a metal.", "r²SCAN+U can choose the wrong magnetic order, or give one to a crystal that really has none."], "caution": "Some of these results are doubtful; see the notes after them.", "values": {"conductivity_W_per_m_K": null}, "structure": {"cell": {"a": 4.916, "c": 8.477}, "sites": [["Rb", "1a", 0, 0, 0], ["Mo", "1b", 0, 0, 0.5], ["S", "2d", "1/3", "2/3", 0.2878], ["O", "2d", "1/3", "2/3", 0.1168], ["O", "6g", 0.0636, 0.3686, 0.3476]], "relaxed_in": "r²SCAN+U (U = 2.7 eV on Mo)", "starting_structure": "a calculated one from the Alexandria database"}, "ground_state": {"method": "r²SCAN+U", "program": "dft", "energy_above_hull_meV_per_atom": 0, "magnetic_order": "ferromagnetic", "kind_of_order_is_decided_in_this_method": false}, "notes_on_the_results": {"notes": ["The conductivity isn't settled, since the calculation gives its phonons a mean width of 18.2% of their frequencies, counting none as over 100%, which is too wide for the method, whose limit is 8%. That width may be the method's error, since the crystal has stiff bonds, with phonons up to 1280 cm⁻¹, and where such bonds swing, as in a molecular ion, this method can overstate four-phonon scattering. Without four-phonon scattering, whose calculated rates are unsure once they are so high, the mean width would be 5.1%. The fitted force constants give no imaginary phonon.", "The solution itself came to 0.88 W/(m K), as a mean over directions. That and the figures below may be far off, and count as no values. In our tests, crystals that were too anharmonic mostly came out at 0.4 to 0.9 times their measured conductivities, but CuI at 4 times. The force constants were fitted to the forces in 118 randomly displaced supercells, with Born charges found by perturbation theory with PBEsol+U, on the crystal as relaxed in that, with a U of 4.38 eV on Mo.", "By direction, the solution came to 0.99 W/(m K) in the plane of a and b, and 0.64 along c.", "The heat capacity is 2.41 MJ/(m³ K). In displacements as large as classical thermal motion's, the cubic forces are 19% of the harmonic ones. The strongest bonds set that figure, which says little of a loosely held atom. Over all the modes, most of which carry little heat, the phonons' widths are on average 18.2% of their frequencies, and would be 5.1% without four-phonon scattering. Four-phonon collisions make 44% of the scattering of those that carry the heat.", "Half of the heat is carried by phonons below 47 cm⁻¹, and nine tenths below 360, in a spectrum that reaches 1280 and whose widest gap runs from 659 to 1007. Half is carried by free paths of over 2.1 nm, in modes that hold 1.1% of the heat capacity. Half is carried by phonons that are faster than 2.3 km/s, and half by those that live longer than 0.96 ps. These medians follow whichever modes still carry the heat, so more scattering can raise them.", "By frequency, in steps of 200 cm⁻¹ from zero, the shares of the heat are 75, 16, 1, 1, 0 and 5%, with 2% above 1200. By branch, counted from the lowest at each wavevector, the first 6 carry 16, 15, 31, 3, 3 and 2%, and the other 30 together 30%.", "These are the 8 modes with the largest shares of the heat on this mesh of 847 wavevectors, each with its number of equivalent wavevectors, its frequency, speed and lifetime, and their joint share: branch 3 at q = (1/11, 0, 0), ×6, 30 cm⁻¹, 4.1 km/s, 9.8 ps, 13.5%; branch 2 at q = (1/11, 0, 0), ×6, 20 cm⁻¹, 2.8 km/s, 5.8 ps, 3.6%; branch 3 at q = (1/11, 0, 1/7), ×6, 38 cm⁻¹, 4.0 km/s, 2.7 ps, 2.8%; branch 3 at q = (0, 0, 1/7), ×2, 17 cm⁻¹, 2.8 km/s, 15 ps, 2.7%; branch 3 at q = (0, 1/11, 1/7), ×6, 36 cm⁻¹, 3.9 km/s, 2.5 ps, 2.5%; branch 1 at q = (1/11, 0, 0), ×6, 17 cm⁻¹, 2.4 km/s, 4.9 ps, 2.3%; branch 2 at q = (0, 1/11, 1/7), ×6, 25 cm⁻¹, 2.7 km/s, 3.4 ps, 1.6%; branch 1 at q = (1/11, 0, 1/7), ×6, 18 cm⁻¹, 2.0 km/s, 6.1 ps, 1.6%. The modes nearest Γ also stand for the longer waves that the mesh misses, so their shares, and those of the lowest frequencies, depend on the mesh. The four-phonon rates are sampled at random, so the lifetime and share of a mode that is scattered mostly that way can be far off.", "It would be 66% higher without four-phonon scattering, the same with one isotope of each element, and the same by relaxation times. Tunnelling between modes gives 55% of it, or 0.48 W/(m K), which is left out of the shares of the heat above. Our own correction for the longest sound waves, which phono3py's mesh samples poorly, gives 6% of the conductivity. In grains of 100 nm, whose walls scatter every phonon, it is 0.84 W/(m K), or 95% as much. That includes 0.48 W/(m K) of tunnelling, which was calculated again with the walls' scattering added to the modes' widths. Of the heat in those grains, tunnelling aside, half is carried below 53 cm⁻¹ and nine tenths below 380, and the lowest three branches carry 58%. With tunnelling, the conductivity within such a grain is 0.95 W/(m K) along a, 0.95 along b and 0.63 along c. Tunnelling isn't calculated again for the mean values without four-phonon scattering and with one isotope of each element, but is held at 0.48 W/(m K).", "By the fitted force constants, the lowest optical mode at Γ is 65 cm⁻¹, moving the atoms mostly perpendicular to c, with 62% of its kinetic energy on Rb and 26% on O (24% on O2); and the lowest mode of the waves that double the cell, at A, is 39 cm⁻¹, moving the atoms mostly perpendicular to c, with 45% of its kinetic energy on O (42% on O2), 35% on Mo and 20% on S. Under 40 cm⁻¹ the fit can be off by tens of cm⁻¹, and can hide a weak instability. A mode can be low because its atoms are heavy, so these shares needn't show which atom is held most loosely.", "At 600 K its phonons are strongly damped. Heat then also shifts their frequencies, which is left out, and can change the value by a third or more. The widths and the four-phonon share may be too high, and the conductivity too low, since the crystal has stiff bonds, with phonons up to 1280 cm⁻¹, and where such bonds swing, as in a molecular ion, this method can overstate four-phonon scattering.", "A separate calculation of its harmonic spectrum, by frozen waves, found no imaginary mode at its own wavevectors.", "The remaining notes are on the crystal's structure and ground state.", "The magnetic order is undecided, since the lowest states are too close to rank with confidence."]}, "run_times": {"this_property": ["Drawing of randomly displaced supercells: 1 s on 4 vCPUs (Intel Xeon).", "r²SCAN+U single point, 104 runs (spin-polarised): from 7 s (36 atoms, 2×2×2 k-mesh) to 31 s (60 atoms, 6 k-points) on 16 vCPUs, summing to 30 min.", "r²SCAN+U single point, 18 runs (36 atoms, 6 k-points, spin-polarised): 16 to 45 s each on 4 vCPUs (Intel Xeon), summing to 9.8 min.", "PBEsol+U single point, 2 runs (12 atoms, spin-polarised): 8 s (75 k-points) and 18 s (243 k-points) on 4 vCPUs (Intel Xeon).", "PBEsol+U relaxation (12 atoms, 75 k-points, spin-polarised, 6 steps): 10 s on 16 vCPUs (Intel Xeon).", "PBEsol+U single point with band energies, 3 runs (12 atoms, 243 k-points, spin-polarised): from 8 s (bands at 98 k-points) to 16 s (bands at 83 k-points) on 16 vCPUs, summing to 34 s.", "PBEsol+U DFPT permittivity and Born charges with their ground state (12 atoms, 75 k-points, further k-points of its own for the field's response, spin-polarised): 17 s on 16 vCPUs (Intel Xeon).", "phono3py and FourPhonon, phonon Boltzmann transport with three-phonon scattering and randomly sampled four-phonon processes, after a fit of force constants to given forces (12 atoms, 847 three-phonon q-points): 5.6 min on 16 vCPUs (AMD EPYC).", "Together these used 11 vCPU-hours."]}}